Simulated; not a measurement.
{"formula": "SrCeN2", "space_group": "R-3m", "property": "dielectric response", "method": {"name": "r²SCAN perturbation theory, at 0 K", "program": "dft", "known_error": "In our tests against measurements, in r²SCAN, electronic permittivities over 5, in transition metals' compounds, were typically 16% too high (12 crystals), and static ones over 40 were from 6 to 130% too high, the largest worst (8, mostly measured at room temperature)."}, "notes": ["In our tests on crystals that have gaps under 1.5 eV and no Pb or Bi, the electronic permittivity was up to 40% off.", "The indices and the reflectance, at normal incidence, hold well below the gap and above the vibrations, and the polarisability is by Clausius and Mossotti's relation. A single permittivity is a mean over directions, and the single index and the reflectance follow from the mean electronic permittivity. The principal indices are listed lowest first, and the birefringence is their spread.", "Tensors have x along a and y in the plane of a and b, and a Born tensor is that of the atom at its site's listed position, with a row for each direction of the field.", "The listed frequencies are harmonic, at Γ and transverse, with each degenerate set given once. Stability away from Γ wasn't calculated.", "The remaining notes are on the crystal's structure and ground state.", "The gap in r²SCAN is typically 20 to 30% too narrow, by our tests."], "values": {"static_permittivity": 61.3, "electronic_permittivity": 8.22, "ionic_permittivity": 53.1, "refractive_index": 2.87, "principal_refractive_indices": [2.597, 2.994, 2.994], "birefringence": 0.396, "reflectance_below_the_gap": 0.233, "electronic_polarisability_Å3_per_formula_unit": 11.6, "static_permittivity_tensor": [[75.9, 0, 0], [0, 75.9, 0], [0, 0, 32.2]], "electronic_permittivity_tensor": [[8.96, 0, 0], [0, 8.96, 0], [0, 0, 6.75]], "born_charges_e": [{"site": "Sr", "mean": 2.66, "tensor": [[2.31, 0, 0], [0, 2.31, 0], [0, 0, 3.37]]}, {"site": "Ce", "mean": 5.13, "tensor": [[6.11, 0, 0], [0, 6.11, 0], [0, 0, 3.18]]}, {"site": "N", "mean": -3.9, "tensor": [[-4.21, 0, 0], [0, -4.21, 0], [0, 0, -3.27]]}], "infrared_active_frequencies_cm-1": [97, 175, 185, 280], "permittivity_that_each_adds": [0.0, 44.6, 5.65, 2.82], "other_optical_frequencies_cm-1": [247, 498], "highest_polar_longitudinal_frequency_cm-1": 510}, "structure": {"cell": {"a": 3.638, "c": 17.948}, "sites": [["Sr", "3a", 0, 0, 0], ["Ce", "3b", 0, 0, 0.5], ["N", "6c", 0, 0, 0.2357]], "relaxed_in": "r²SCAN", "starting_structure": "a measured one from the Crystallography Open Database"}, "ground_state": {"method": "r²SCAN", "program": "dft", "energy_above_hull_meV_per_atom": 0, "magnetic_order": "none"}, "notes_on_the_results": {"notes": ["Of the 53.1 that the ions add to the mean permittivity, 44.6 comes from the vibration at 175 cm⁻¹ (kinetic energy 89% N) and 5.65 from that at 185 cm⁻¹ (55% Sr, 34% N and 11% Ce). The polar vibrations' mean frequency, weighted by what each adds and taken over inverse squares, is 179 cm⁻¹.", "The lowest optical vibration's kinetic energy is 64% Sr and 36% Ce, and the highest one's 100% N.", "The structure's symmetry forbids piezoelectricity."]}, "run_times": {"this_property": ["r²SCAN DFPT Γ-point phonons, permittivity and Born charges with their ground state (4 atoms, 242 k-points, 1,936-point k-mesh for the field's response in a reduced basis, 3,872-point k-mesh for the sum of the electric susceptibility): 3.6 min on 4 vCPUs (AMD EPYC 9R45)."]}}